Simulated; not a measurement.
{"material": "amorphous SiO₂/largely crystalline HfO₂ with an oxide layer of 50% Ca and 50% Pr", "family": "dipole layers between amorphous silica and largely crystalline hafnia", "design": {"dopant": "Pr", "codopant": "Ca", "share": 50}, "added_cations_1e14_per_cm2": {"Ca": 3.63, "Pr": 3.63}, "method": "Learned potentials made this structure. NEP89 quenched the two films, and PET-MAD relaxed them, and then, with every mass set to 25 u, melted the middle of the stack at 5000 K, held it at 3200 K for 4.5 ps, cooled it to 1400 K in 9 ps and then to 100 K, and relaxed it. r²SCAN in our DFT code at 500 eV (PAW, Γ point, dipole correction) then relaxed it for up to 12 steps, towards 0.12 eV/Å. Atoms tagged 0 stayed where the potentials put them, and those tagged 2 moved as one body. The undoped stacks' and crystalline oxides' values were calculated beforehand in our DFT code, with the same PAW files. A threshold shift is the vacuum step of a blank, which is the same stack with a layer of HfO₂, less this stack's. The learned potential is poor for open 4f shells, so it melted La in place of Pr, and only the DFT relaxation tells the two apart. There Pr is trivalent, with its 4f electrons held in the core, so their levels are left out of the gap.", "check_against_measurements": "This method missed its check: for six elements, differences between mean shifts were 0.32 V off, where 0.25 was allowed and predicting no change gives 0.44. That supports a large change's direction, and not its size. The other quantities are unchecked. No measured shift was compared for Ca. No measured shift was compared for Pr.", "limits": "There is no silicon channel, gate metal or fixed charge, and the layer was put at the interface by hand. The potentials have no explicit long-range electrostatics. PET-MAD's energies favour large dipoles more than r²SCAN's do, so it probably exaggerates differences between layers. The slab's free faces can set its gap. The melt's height is fixed by an assumed volume for each oxide, which the added thickness mostly repeats.", "note": "This is one small glass. Its step scatters from glass to glass by 0.6 to 1.2 V, depending on the layer, so only the mean of many is a prediction. A state's shares are as our DFT code divides it among the atoms, and another division would give other shares.", "caution": "Some of these results are doubtful; see the notes after them.", "zero_of_the_shifts": "The blank only adds HfO₂ to HfO₂, which should shift nothing, yet its vacuum step lies 0.26 ± 0.05 V from that of the stack with no layer, for an unknown cause. So the zero of these shifts is unsure by about that much, and those from the blank were mostly more negative than the measured ones.", "threshold_shift_of_all_cells_V": {"mean": -0.807, "standard_error": 0.086, "cells": 125, "mean_from_the_stack_with_no_layer": -0.549}, "r2SCAN": {"vacuum_step_hafnia_less_silica_eV": -1.258, "slab_gap_eV": 4.042, "highest_filled_state_shares": {"O": 0.93, "Si": 0.01, "Hf": 0.01, "Pr": 0.05, "Ca": 0.0}, "lowest_empty_state_shares": {"O": 0.39, "Si": 0.0, "Hf": 0.6, "Pr": 0.0, "Ca": 0.0}, "threshold_shift_V": -0.301, "largest_force_left_eV_per_angstrom": 0.621, "dopants": {"Ca": {"effective_coordination_number": 5.1, "oxygen_bond_angstrom": 2.317, "share_of_its_oxygens_on_Si": 0.59, "share_of_its_oxygens_on_Hf": 0.53}, "Pr": {"effective_coordination_number": 5.74, "oxygen_bond_angstrom": 2.427, "share_of_its_oxygens_on_Si": 0.76, "share_of_its_oxygens_on_Hf": 0.38}}, "Si_O_Si_bridges": 39, "oxygens_on_one_Si": 18, "O_O_bonds": 0}, "structure_from_the_learned_potentials": {"cell_angstrom": [10.5, 10.5, 29.0], "elements": "O O Si O O O O Si Si O O Si O O O Si O O Si Si Si O O Si O O O Si O O Si Si O O O O O Si Si O O O Si Si O O Si O O Si O O O O O O O O O Si O Si Si O O O O Si Si O O Si O Hf O Hf O Hf Hf O O Hf Hf O O O O Hf O O O O O O O Hf O Hf O Hf O Hf O O Hf O O Hf O O O Hf O Hf O O O O O Hf O O O Hf O O O O Hf Hf O Hf Hf Hf O O O Hf O O O O O Hf Pr Ca Ca O Ca Pr O O Ca O O O O Pr O O O Pr", "tags": "011101000101001110010010000011001100010010101110111010100001101011110111112211121121222211222112111112122111222222221111121112121221121222211222111111111111111111", "positions_angstrom": [[2.293, 9.936, 7.251], [6.893, 0.216, 10.726], [4.97, 3.678, 11.432], [3.392, 3.766, 10.96], [10.026, 10.475, 7.457], [8.918, 6.709, 12.061], [7.614, 9.796, 6.148], [3.198, 8.731, 6.657], [0.568, 2.601, 8.724], [4.583, 10.269, 12.64], [9.346, 1.275, 5.36], [3.936, 0.634, 11.48], [1.461, 1.271, 8.732], [9.196, 4.045, 5.491], [3.2, 1.428, 15.009], [6.661, 5.653, 9.76], [5.18, 4.309, 12.877], [6.15, 9.936, 8.303], [1.002, 10.329, 8.151], [9.971, 2.965, 11.616], [3.392, 6.002, 7.533], [3.493, 7.612, 7.81], [10.176, 4.606, 11.539], [0.441, 7.893, 5.857], [5.853, 1.203, 6.342], [0.282, 7.858, 7.498], [1.754, 5.787, 7.6], [6.083, 5.442, 6.799], [8.23, 5.247, 9.863], [4.432, 0.164, 9.997], [0.398, 6.431, 8.309], [9.341, 2.633, 6.28], [5.909, 4.271, 10.28], [4.834, 2.042, 11.732], [2.081, 8.043, 5.585], [0.166, 2.857, 7.182], [4.703, 9.292, 6.175], [2.782, 4.65, 9.758], [6.062, 10.117, 6.687], [10.09, 9.16, 5.276], [8.529, 2.741, 18.098], [6.029, 2.026, 8.802], [2.802, 6.876, 11.913], [9.2, 10.286, 6.051], [0.906, 9.549, 9.632], [1.466, 3.87, 9.259], [1.292, 9.68, 11.215], [9.614, 5.577, 7.713], [8.584, 2.578, 12.334], [9.831, 3.332, 18.857], [10.043, 2.453, 10.023], [6.267, 6.156, 8.242], [10.112, 1.952, 19.724], [4.55, 5.86, 6.332], [2.319, 0.473, 11.476], [10.116, 6.56, 5.345], [7.469, 5.895, 6.026], [5.995, 3.833, 6.803], [8.076, 2.392, 7.26], [5.965, 0.545, 9.477], [8.483, 8.491, 17.428], [9.087, 5.544, 6.136], [10.225, 9.888, 13.852], [3.85, 4.76, 8.503], [4.271, 7.258, 12.407], [2.689, 6.141, 10.402], [6.376, 6.813, 10.776], [9.396, 5.841, 10.805], [6.465, 2.39, 7.285], [0.615, 2.633, 12.753], [0.053, 6.566, 9.866], [2.049, 0.549, 15.726], [6.653, 7.236, 19.328], [6.518, 1.888, 16.804], [4.673, 0.539, 21.715], [8.165, 1.8, 23.294], [5.807, 5.25, 17.41], [10.086, 8.504, 18.569], [4.67, 1.136, 19.538], [6.411, 2.952, 23.723], [1.438, 7.304, 18.336], [6.367, 8.921, 18.207], [9.911, 4.386, 22.192], [1.555, 3.864, 15.269], [4.673, 5.788, 21.709], [9.918, 0.51, 23.668], [1.162, 0.544, 21.71], [4.667, 7.048, 23.291], [9.895, 7.013, 19.864], [6.089, 8.719, 16.233], [9.921, 8.201, 23.721], [8.169, 8.516, 21.908], [4.67, 8.515, 21.902], [9.761, 9.882, 20.008], [1.037, 9.84, 18.178], [4.666, 1.801, 23.294], [9.384, 4.779, 15.201], [2.95, 8.919, 18.166], [7.537, 6.684, 14.962], [8.101, 5.947, 19.655], [6.175, 0.871, 15.202], [1.163, 1.801, 23.293], [0.975, 0.133, 14.554], [1.162, 3.268, 21.901], [1.164, 7.052, 23.288], [4.658, 10.142, 18.19], [4.839, 2.293, 17.754], [5.011, 5.786, 19.13], [6.422, 0.51, 23.666], [4.665, 3.262, 21.899], [2.915, 5.759, 23.653], [9.918, 9.638, 22.194], [8.161, 5.794, 21.71], [2.914, 4.382, 22.189], [8.163, 3.267, 21.903], [1.157, 5.792, 21.708], [9.905, 8.419, 14.493], [2.769, 1.925, 19.436], [2.759, 9.647, 16.25], [7.598, 5.162, 16.292], [8.885, 0.185, 14.346], [2.915, 8.198, 23.719], [6.407, 2.036, 19.929], [8.009, 1.004, 19.65], [9.735, 4.47, 20.079], [6.416, 5.759, 23.667], [4.358, 7.563, 18.402], [6.415, 8.2, 23.724], [7.762, 8.673, 15.141], [6.421, 9.634, 22.197], [8.173, 0.543, 21.712], [1.229, 0.705, 19.635], [1.091, 5.687, 19.47], [6.414, 4.385, 22.193], [7.388, 0.34, 17.826], [9.913, 2.952, 23.721], [2.915, 0.509, 23.661], [8.167, 7.048, 23.295], [2.914, 2.95, 23.719], [6.497, 4.74, 20.084], [2.823, 9.813, 20.041], [1.168, 8.518, 21.897], [9.912, 5.76, 23.663], [2.918, 9.634, 22.194], [7.028, 1.024, 12.973], [5.673, 8.75, 11.32], [2.676, 3.125, 17.308], [8.727, 5.479, 17.852], [6.329, 6.336, 12.981], [2.71, 3.411, 13.53], [6.573, 9.924, 20.058], [7.31, 3.302, 15.674], [4.623, 9.825, 14.832], [2.058, 5.878, 12.964], [1.961, 8.293, 11.723], [0.012, 9.902, 12.233], [3.018, 5.098, 19.603], [10.072, 2.668, 15.125], [0.682, 4.024, 18.223], [1.227, 1.479, 16.777], [6.798, 8.934, 13.474], [10.381, 6.192, 13.799]]}, "structure_after_r2SCAN": {"cell_angstrom": [10.5, 10.5, 29.0], "elements": "O O Si O O O O Si Si O O Si O O O Si O O Si Si Si O O Si O O O Si O O Si Si O O O O O Si Si O O O Si Si O O Si O O Si O O O O O O O O O Si O Si Si O O O O Si Si O O Si O Hf O Hf O Hf Hf O O Hf Hf O O O O Hf O O O O O O O Hf O Hf O Hf O Hf O O Hf O O Hf O O O Hf O Hf O O O O O Hf O O O Hf O O O O Hf Hf O Hf Hf Hf O O O Hf O O O O O Hf Pr Ca Ca O Ca Pr O O Ca O O O O Pr O O O Pr", "tags": "011101000101001110010010000011001100010010101110111010100001101011110111112211121121222211222112111112122111222222221111121112121221121222211222111111111111111111", "positions_angstrom": [[2.293, 9.936, 7.251], [6.861, 0.167, 10.683], [4.925, 3.631, 11.397], [3.36, 3.652, 10.868], [10.026, 10.475, 7.457], [8.95, 6.666, 12.059], [7.614, 9.796, 6.148], [3.198, 8.731, 6.657], [0.568, 2.601, 8.724], [4.58, 10.17, 12.448], [9.346, 1.275, 5.36], [3.91, 0.622, 11.389], [1.461, 1.271, 8.732], [9.196, 4.045, 5.491], [2.91, 1.759, 14.837], [6.652, 5.578, 9.742], [4.991, 4.346, 12.814], [6.15, 9.936, 8.303], [1.002, 10.329, 8.151], [9.938, 2.859, 11.548], [3.392, 6.002, 7.533], [3.493, 7.612, 7.81], [10.124, 4.507, 11.528], [0.441, 7.893, 5.857], [5.853, 1.203, 6.342], [0.282, 7.858, 7.498], [1.754, 5.787, 7.6], [6.083, 5.442, 6.799], [8.227, 5.223, 9.856], [4.383, 0.227, 9.886], [0.398, 6.431, 8.309], [9.341, 2.633, 6.28], [5.913, 4.187, 10.263], [4.84, 2.002, 11.727], [2.081, 8.043, 5.585], [0.166, 2.857, 7.182], [4.703, 9.292, 6.175], [2.769, 4.636, 9.739], [6.062, 10.117, 6.687], [10.09, 9.16, 5.276], [8.772, 3.087, 17.054], [6.029, 2.026, 8.802], [2.796, 6.881, 11.911], [9.2, 10.286, 6.051], [0.883, 9.527, 9.598], [1.428, 3.889, 9.256], [1.294, 9.661, 11.167], [9.614, 5.577, 7.713], [8.629, 2.374, 12.345], [9.828, 3.368, 18.258], [9.98, 2.423, 9.946], [6.267, 6.156, 8.242], [9.882, 1.887, 18.993], [4.55, 5.86, 6.332], [2.3, 0.463, 11.41], [10.116, 6.56, 5.345], [7.469, 5.895, 6.026], [5.995, 3.833, 6.803], [8.076, 2.392, 7.26], [5.941, 0.551, 9.452], [8.365, 8.424, 17.137], [9.087, 5.544, 6.136], [10.195, 9.747, 13.788], [3.85, 4.76, 8.503], [4.237, 7.268, 12.515], [2.77, 6.109, 10.424], [6.292, 6.704, 10.762], [9.405, 5.792, 10.812], [6.465, 2.39, 7.285], [0.666, 2.475, 12.548], [0.076, 6.504, 9.872], [2.054, 0.588, 15.541], [6.522, 7.115, 18.989], [6.062, 1.511, 16.346], [4.632, 0.46, 21.23], [8.124, 1.722, 22.809], [5.692, 5.057, 17.022], [10.055, 8.376, 18.133], [4.456, 1.13, 19.139], [6.37, 2.873, 23.238], [1.422, 7.201, 17.894], [6.266, 8.755, 17.827], [9.87, 4.308, 21.707], [1.122, 4.06, 14.991], [4.631, 5.71, 21.225], [9.877, 0.431, 23.183], [1.12, 0.465, 21.226], [4.626, 6.969, 22.806], [9.86, 6.954, 19.485], [5.996, 8.413, 15.906], [9.879, 8.123, 23.236], [8.127, 8.438, 21.423], [4.629, 8.437, 21.418], [9.77, 9.829, 19.522], [0.991, 9.658, 17.661], [4.625, 1.722, 22.809], [8.881, 4.322, 14.502], [2.926, 8.846, 17.736], [7.625, 6.478, 14.851], [8.06, 5.897, 19.177], [5.715, 0.428, 14.854], [1.121, 1.722, 22.808], [0.845, 0.14, 14.518], [1.121, 3.189, 21.417], [1.123, 6.973, 22.803], [4.659, 10.093, 17.835], [4.509, 2.207, 17.389], [4.962, 5.667, 18.733], [6.38, 0.432, 23.181], [4.624, 3.184, 21.414], [2.873, 5.68, 23.168], [9.877, 9.56, 21.71], [8.12, 5.715, 21.226], [2.872, 4.303, 21.704], [8.121, 3.188, 21.419], [1.115, 5.713, 21.223], [9.973, 8.287, 14.469], [2.62, 1.947, 19.208], [2.873, 9.704, 15.858], [7.527, 4.717, 15.989], [8.79, -0.016, 14.197], [2.874, 8.12, 23.234], [6.342, 1.902, 19.294], [7.908, 0.803, 19.166], [9.638, 4.379, 19.568], [6.374, 5.68, 23.182], [4.294, 7.461, 17.971], [6.374, 8.122, 23.24], [7.75, 8.441, 14.948], [6.38, 9.555, 21.712], [8.132, 0.464, 21.228], [1.098, 0.686, 19.002], [1.068, 5.65, 19.068], [6.372, 4.307, 21.709], [7.368, 0.265, 17.305], [9.872, 2.874, 23.236], [2.874, 0.431, 23.177], [8.126, 6.97, 22.81], [2.873, 2.872, 23.234], [6.499, 4.618, 19.608], [2.75, 9.81, 19.531], [1.126, 8.44, 21.412], [9.87, 5.681, 23.178], [2.877, 9.556, 21.709], [6.923, 0.872, 12.916], [5.676, 8.668, 11.158], [2.605, 3.23, 16.922], [8.704, 5.627, 17.35], [6.412, 6.218, 12.913], [2.562, 3.574, 13.367], [6.644, 9.75, 19.622], [6.818, 2.917, 15.245], [4.534, 9.051, 14.311], [1.972, 5.922, 12.922], [2.054, 8.313, 11.621], [0.023, 9.791, 12.188], [2.981, 5.014, 19.232], [9.922, 2.404, 14.792], [0.742, 4.059, 17.833], [1.307, 1.385, 16.795], [6.772, 8.675, 13.255], [10.293, 5.984, 13.893]]}, "notes_on_the_results": {"known_limit": "Where our DFT code holds a lanthanide's 4f shell in the core, it uses pslibrary's PAW files with an added f projector. That projector was set by agreement with VASP, so a repeat in VASP isn't wholly independent. "}, "run_times": ["melt and quench of 2 cells with the learned potential PET-MAD, 64 runs (162 atoms): 2,072 to 5,404 s each on 4 vCPUs (AMD EPYC, Intel Xeon).", "r²SCAN relaxation in our DFT code, 126 runs (162 atoms): 146 to 1,388 s each on 16 vCPUs (AMD EPYC, Intel Xeon).", "HSE06 single point in our DFT code, 4 runs (162 atoms): 453 to 1,267 s each on 16 vCPUs (AMD EPYC, Intel Xeon)."]}